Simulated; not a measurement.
{"step": "Si3H8* → SiH3SiHSiH3* + H*", "covered_by": "PF3*, 7 in the cell, or 4.4 a nm²", "face": "IrSi(011)", "about": "Part of a network of reactions for the thermal atomic layer deposition of IrSi on itself. The slab was cut from the crystal at rev-vdW-DF2's lattice (a = 5.556, b = 3.295, c = 6.265 Å), and is 7.4 Å thick, with its lowest 50% of atoms held and Si outermost. In rev-vdW-DF2 it had the lowest surface energy, by only 1 to 3%, of 38 endings of 9 low-index faces that aren't polar, each in its smallest cell, at chemical potentials midway between those of the film's equilibria with its two neighbouring solids. In rev-vdW-DF2's tests of this slab with Cl, CO and an adatom, a finer k-mesh than the energies' moved an energy of adsorption by up to 0.03 eV (1.6%), and more held layers by 0.07 eV (4.1%), where the percentages are of those energies' mean size.", "method": "Plane-wave PAW DFT in our DFT code. rev-vdW-DF2 made the structures and vibrations, from starts that learned potentials proposed, and r²SCAN+rVV10, optB88-vdW and RPBE are single points on those structures. optB88-vdW is close kin to rev-vdW-DF2, so their agreement shows little. RPBE has no dispersion, so it binds large fragments too weakly, to the slab and to each other. A star marks what is adsorbed. Energies are electronic, with no zero-point energy unless they say so. PET-MAD ran with D3 dispersion. The slab is Ir48Si48, with its lowest 48 atoms held, in a cell of 1.57 nm² by 27.5 Å, with a dipole correction. Its k-mesh is 2×2 shifted for structures and 2×2 shifted for energies, which are extrapolated from a Gaussian smearing of 0.2 eV. Each energy had a search for lower electronic states. rev-vdW-DF2's also tested for a magnet, and the other methods have spin only where it found one. In a bond or a structure the slab's atoms are marked (s) and the layer's (l), and z is from the slab's highest atom under the layer alone. Atoms count as bonded within 1.22 times the sum of their covalent radii plus 0.1 Å, and hollows of different stacking aren't told apart. Wavenumbers are with the slab held still, so by the reduced mass the stretch of a bond to one of its atoms is too low, by up to about half where that atom is much the lighter. The layer is held still too, so the stretch of a heavy atom's bond to one of its light atoms can be several times too low. The layer's copies are spectators, and whatever the equation names is added to them. Every structure has that same count, which stay whole on the slab but are arranged anew, and its energy is taken against the layer alone, as its own search arranged it, which needn't be the lowest way. What is added can squeeze the spectators into the rest of a small cell, which can cost more than on a wide face at this coverage. Only a metal atom that is added, bare or in a complex, may bond to spectators, and not if one of its ligands is their like. Any other bond to one counts as another species, and so as another step. Whether such a layer would form, or last at a process's temperature, isn't tested here. Each reactant and product is at its lowest found, in a cell of its own with the whole layer. But Si3H8* was sought by landing the free molecule, so a lower form may lie behind a barrier. A path may pass through such a form, and the values still count from the given one.", "the_layer_alone_in_rev-vdW-DF2": {"copies_by_their_bonds": {"P to 1 Ir": 7}}, "search": "The learned potential PET-MAD began 18 scans and 40 guesses with the bonds half made, tried tops in 96 further arrangements of the spectators, and refined the lowest. DFT tried 3 of its lowest paths, and a lower one may exist. Moves between sites, of the spectators too, are taken to be faster than the step.", "known_errors": ["Against 15 barriers of small molecules on Ru, Rh, Ir and NiAl, derived from measurements (three are those of functionals that match molecular beams, one of them RPBE), the mean absolute error was 0.41 eV (46% of the mean size) in rev-vdW-DF2, 0.50 (55%) in r²SCAN+rVV10, 0.35 (39%) in optB88-vdW and 0.16 (18%) in RPBE. On average rev-vdW-DF2 put the 7 from the gas 0.56 eV (77%) too low, the 5 splittings on the surface 0.29 eV (31%) too low and the 3 recombinations 0.28 eV (22%) too high. In rev-vdW-DF2, 29 differences between them of over 0.2 eV (0.87 on average) were 58% off, and 86% had the right sign. So rev-vdW-DF2 missed our pass mark (0.2 eV and 25%, with differences under 50% off and 85% right in sign). RPBE met it. Trends between faces are barely tested. No measured case had a halogen, a precursor or a large ligand, or was on Mo or a silicide.", "That check is of clean faces. Among spectators only two values were checked, water's binding among O on Ru and CO's barrier to burning among O on Rh (with 0.44 of a layer, against the measured 0.5), and the mean absolute error was 0.18 eV (20% of the mean size) in rev-vdW-DF2, 0.33 (37%) in r²SCAN+rVV10, 0.18 (21%) in optB88-vdW and 0.27 (30%) in RPBE. These are too few for a pass.", "A lower arrangement may exist. A fragment that is no step's reactant has seldom had such a start.", "Of 161 random states and tops on covered faces, a search twice as long from another seed found one lower by over 0.1 eV for 29 (18%), by 1.12 eV at most, and only a higher one for 25. It found one for 1 of the 2 that had none.", "In 14 random cases with no spin in the narrower cells, VASP's r²SCAN+rVV10 gave the saddles' heights over their two ends within 0.008 eV of this program's on average (1.0% of their mean size), and 0.04 eV at worst."], "outcome": "The top is a saddle that was converged on DFT's forces, with a negative curvature along its mode. DFT relaxations from its two sides gave the structures before and after it. Those could stop at 0.05 eV/Å, so either may be a shelf and no true minimum.", "top_above_the_reactants_eV": {"covered": {"rev-vdW-DF2": 1.19, "r²SCAN+rVV10": 0.92, "optB88-vdW": 1.31, "RPBE": 2.43, "range": "1.51 eV, 103% of their mean size (0.39 eV without RPBE)"}, "clean": {"rev-vdW-DF2": -0.02, "r²SCAN+rVV10": -0.02, "optB88-vdW": -0.01, "RPBE": -0.04}}, "top_above_the_free_molecule_eV": {"covered": {"rev-vdW-DF2": 0.8, "r²SCAN+rVV10": 0.5, "optB88-vdW": 0.74, "RPBE": 2.62, "range": "2.12 eV, 182% of their mean size (0.30 eV without RPBE)", "signs": "agree"}, "clean": {"rev-vdW-DF2": -0.61, "r²SCAN+rVV10": -0.71, "optB88-vdW": -0.64, "RPBE": 0.38}}, "top_above_the_products_eV": {"covered": {"rev-vdW-DF2": 2.04, "r²SCAN+rVV10": 2.23, "optB88-vdW": 1.83, "RPBE": 1.66, "range": "0.57 eV, 29% of their mean size (0.40 eV without RPBE)"}, "clean": {"rev-vdW-DF2": 2.07, "r²SCAN+rVV10": 2.48, "optB88-vdW": 1.8, "RPBE": 1.85}}, "reaction_energy_eV": {"covered": {"rev-vdW-DF2": -0.85, "r²SCAN+rVV10": -1.31, "optB88-vdW": -0.52, "RPBE": 0.77, "range": "2.08 eV, 241% of their mean size (0.79 eV without RPBE)", "signs": "differ, but only by RPBE's"}, "clean": {"rev-vdW-DF2": -2.08, "r²SCAN+rVV10": -2.49, "optB88-vdW": -1.81, "RPBE": -1.89}}, "rise_of_the_top_from_the_clean_face_eV": {"rev-vdW-DF2": 1.41, "r²SCAN+rVV10": 1.21, "optB88-vdW": 1.38, "RPBE": 2.24, "range": "1.03 eV, 66% of their mean size (0.20 eV without RPBE)", "signs": "agree"}, "rates": {"about": "By transition-state theory, at kT/h over the highest in free energy of the top and the two sides, with no tunnelling, diffusion or count of equivalent paths. Where two fragments meet, a constant is per site, and is to be multiplied by both coverages. The adsorbate's atoms vibrate harmonically on a rigid slab, with imaginary modes and those under 50 cm⁻¹ raised to that, which understates the entropy of what is loosely bound. They leave out the layer's own vibrations and the entropy of its arrangements.", "°C": [200, 300, 400], "forward": {"rev-vdW-DF2_zero_point_change_to_the_top_eV": 0.02, "rev-vdW-DF2_prefactor_over_the_top_at_300_°C_per_s": "1.5e+10", "log10_rate_constant_per_s": {"rev-vdW-DF2": [-2.6, -0.4, 1.1], "r²SCAN+rVV10": [0.3, 1.9, 3.1], "optB88-vdW": [-3.9, -1.5, 0.2], "RPBE": [-15.8, -11.3, -8.2], "range": [16.1, 13.2, 11.3], "range_without_RPBE": [4.2, 3.4, 2.9]}}, "backward": {"rev-vdW-DF2_zero_point_change_to_the_top_eV": -0.04, "rev-vdW-DF2_prefactor_over_the_top_at_300_°C_per_s": "5.3e+13", "log10_rate_constant_per_s": {"rev-vdW-DF2": [-7.6, -3.8, -1.1], "r²SCAN+rVV10": [-9.7, -5.5, -2.6], "optB88-vdW": [-5.5, -2.0, 0.4], "RPBE": [-3.6, -0.5, 1.7], "range": [6.1, 5.0, 4.3], "range_without_RPBE": [4.2, 3.5, 3.0]}}, "from_the_gas": {"about": "Of an ideal gas that is trapped at every collision, and then either leaves or takes this step, on 15 sites a nm². It assumes a free way to where the path begins, which may be a ready hole in the layer, so the real chance may be orders of magnitude lower.", "collisions_per_site_and_s_at_10_Pa": [8400.0, 7600.0, 7000.0], "log10_chance_per_collision_if_the_way_in_is_free": {"rev-vdW-DF2": [-15.7, -14.0, -12.8], "r²SCAN+rVV10": [-12.5, -11.4, -10.6], "optB88-vdW": [-15.1, -13.5, -12.4], "RPBE": [-35.2, -30.1, -26.5], "range": [22.7, 18.7, 15.9], "range_without_RPBE": [3.2, 2.6, 2.2]}}}, "in_rev-vdW-DF2": {"apart": {"Si3H8*": "it lies clear of the slab", "H*": "H to 2 Ir", "SiH3SiHSiH3*": "Si to 2 Ir and 1 Si; H to 1 Si (×2); Si to 1 Ir and 1 Si"}, "along_the_path": {"before": {"eV_against_the_top_on_the_structures_mesh": -1.18, "parting_Si5–H7_Å": 1.5, "bonded": "it lies clear of the slab"}, "top": {"eV_against_the_top_on_the_structures_mesh": 0.0, "parting_Si5–H7_Å": 1.9, "bonded": "Si to 1 Ir and 1 Si; H to 1 Si"}, "after": {"eV_against_the_top_on_the_structures_mesh": -0.24, "parting_Si5–H7_Å": 2.63, "bonded": "Si to 1 Ir; H to 1 Si"}}, "at_the_top": {"bonds_to_the_slab_Å": {"Si5–Si(s)": [2.76], "Si5–Ir(s)": [2.95], "H7–Si(s)": [1.56]}, "own_bonds_Å": {"Si1–H2": 1.5, "Si1–H3": 1.49, "Si1–H4": 1.48, "Si1–Si5": 2.38, "Si5–H6": 1.51, "Si5–H7": 1.9, "Si5–Si8": 2.4, "Si8–H9": 1.48, "Si8–H10": 1.49, "Si8–H11": 1.49}, "bader_charge_e": -0.2, "bader_charges_e": {"Si1": 2.02, "Si5": 0.8, "Si8": 2.0}, "work_function_eV": {"the_layer_alone": 5.32, "with_it": 5.27}, "wavenumbers_cm-1": "155i 80 111 120 125 155 204 315 330 361 371 409 463 496 538 585 616 649 711 841 868 911 936 956 978 1760 2019 2121 2150 2164 2188 2230 2249", "to_the_nearest_spectators_Å": ["H7–F(l) 2.34", "Si1–F(l) 2.89", "Si8–F(l) 2.90"], "structure_Å": "Si1 0.00 0.00 3.95; H2 0.79 -0.76 4.97; H3 -1.35 0.29 4.51; H4 0.71 1.27 3.71; Si5 -0.16 -1.73 2.33; H6 1.22 -2.29 2.10; H7 -1.92 -1.23 1.78; Si8 -1.10 -3.02 4.12; H9 -1.96 -4.19 3.86; H10 0.09 -3.45 4.92; H11 -1.89 -2.06 4.95; Ir(s) 0.31 -1.34 -0.56; Si(s) -1.95 -1.49 0.24; F(l) -3.61 0.10 2.69; F(l) -1.54 1.88 2.40; F(l) -3.71 -2.47 2.98"}}, "notes": ["Si3H8* is bound differently on the clean face (H to 1 Ir), so the two faces' values are of unlike states.", "The clean face's top is no saddle.", "Where a top lies below the reactants or the products, the barrier is only the rise to the higher of those.", "In RPBE the reactant lies above the free molecule at this structure, so barriers and rates from that state mean little there."], "doubts": ["Some of these results are doubtful; see the notes after them."], "notes_on_the_results": {"doubts": ["In rev-vdW-DF2 3 of 5 starts of Si3H8* on the clean face didn't stay as they were. The lowest of those became SiH3SiH2SiH2* + H*, 0.68 eV below the given state, which may be short-lived.", "On PET-MAD 49 of 112 starts of Si3H8* on the clean face broke up, so it may split as it lands. Its state is only the lowest that stayed whole.", "In rev-vdW-DF2 1 of 4 starts of SiH3SiHSiH3* on the clean face didn't stay as they were. The lowest of those became SiH3SiHSiH2* + H*, 0.59 eV above the given state, which may be short-lived."]}, "run_times": ["a search for a fragment's layers with the learned potential PET-MAD (144 atoms): 4,819 s on 16 vCPUs (AMD EPYC).", "anneals by molecular dynamics, and relaxations with a learned potential, and not DFT (124 atoms): 102 s on one shared H100.", "relaxations with a learned potential, and not DFT (124 atoms): 2 s on one shared H100.", "rev-vdW-DF2 relaxation of a slab in our DFT code, 5 runs (124 atoms): 164 to 393 s each on 16 vCPUs (AMD EPYC, Intel Xeon).", "rev-vdW-DF2 single point on a slab in our DFT code, with a search for lower electronic states, 4 runs (124 to 135 atoms): 40 to 1,029 s each on 16 vCPUs (AMD EPYC, Intel Xeon).", "a search for a fragment's poses with the learned potential PET-MAD (107 atoms): 722 s on 16 vCPUs (AMD EPYC).", "a search for a step's saddles with the learned potential PET-MAD, 2 runs (107 to 135 atoms): 1,189 to 2,990 s each on 16 vCPUs (AMD EPYC, Intel Xeon).", "a search for a fragment's poses among spectators with the learned potential PET-MAD (135 atoms): 664 s on 16 vCPUs (Intel Xeon).", "rev-vdW-DF2 search for a saddle and its ends in our DFT code, with the learned potential PET-MAD choosing the steps (135 atoms): 1,755 s on 16 vCPUs (Intel Xeon).", "r²SCAN+rVV10 single point on a slab in our DFT code, with a search for lower electronic states, 2 runs (124 to 135 atoms): 165 to 326 s each on 16 vCPUs (AMD EPYC, Intel Xeon).", "optB88-vdW single point on a slab in our DFT code, with a search for lower electronic states, 2 runs (124 to 135 atoms): 51 to 69 s each on 16 vCPUs (AMD EPYC, Intel Xeon).", "RPBE single point on a slab in our DFT code, with a search for lower electronic states, 2 runs (124 to 135 atoms): 89 to 95 s each on 16 vCPUs (Intel Xeon).", "rev-vdW-DF2 force constants of an adsorbate by finite differences in our DFT code, 2 runs (135 atoms): 1,556 to 1,633 s each on 16 vCPUs (Intel Xeon)."]}